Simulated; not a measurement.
{"material": "amorphous SiO₂/largely crystalline HfO₂ with an oxide layer of 75% Po and 25% Lu", "family": "dipole layers between amorphous silica and largely crystalline hafnia", "design": {"dopant": "Lu", "codopant": "Po", "share": 75}, "added_cations_1e14_per_cm2": {"Lu": 1.81, "Po": 5.44}, "method": "Learned potentials made this structure. NEP89 quenched the two films, and PET-MAD relaxed them, and then, with every mass set to 25 u, melted the middle of the stack at 5000 K, held it at 3200 K for 4.5 ps, cooled it to 1400 K in 9 ps and then to 100 K, and relaxed it. r²SCAN at 500 eV (PAW, Γ point, dipole correction) then relaxed it for up to 12 steps, towards 0.12 eV/Å. Atoms tagged 0 stayed where the potentials put them, and those tagged 2 moved as one body. The undoped stacks' and crystalline oxides' values were calculated beforehand in the DFT code, with the same PAW files. A threshold shift is the vacuum step of a blank, which is the same stack with a layer of HfO₂, less this stack's.", "check_against_measurements": "This method missed its check: for six elements, differences between mean shifts were 0.32 V off, where 0.25 was allowed and predicting no change gives 0.44. That supports a large change's direction, and not its size. The other quantities are unchecked. No measured shift was compared for Lu. No measured shift was compared for Po.", "limits": "There is no silicon channel, gate metal or fixed charge, and the layer was put at the interface by hand. The potentials have no explicit long-range electrostatics. PET-MAD's energies favour large dipoles more than r²SCAN's do, so it probably exaggerates differences between layers. The slab's free faces can set its gap. The melt's height is fixed by an assumed volume for each oxide, which the added thickness mostly repeats.", "note": "This is one small glass. Its step scatters from glass to glass by 0.6 to 1.2 V, depending on the layer, so only the mean of many is a prediction. A state's shares are as the DFT code divides it among the atoms, and another division would give other shares.", "zero_of_the_shifts": "The blank only adds HfO₂ to HfO₂, which should shift nothing, yet its vacuum step lies 0.26 ± 0.05 V from that of the stack with no layer, for an unknown cause. So the zero of these shifts is unsure by about that much, and those from the blank were mostly more negative than the measured ones.", "threshold_shift_of_all_cells_V": {"mean": -0.796, "standard_error": 0.071, "cells": 125, "mean_from_the_stack_with_no_layer": -0.527}, "r2SCAN": {"vacuum_step_hafnia_less_silica_eV": -2.223, "slab_gap_eV": 2.521, "highest_filled_state_shares": {"O": 0.89, "Si": 0.02, "Hf": 0.01, "Po": 0.0, "Lu": 0.07}, "lowest_empty_state_shares": {"O": 0.5, "Si": 0.0, "Hf": 0.04, "Po": 0.45, "Lu": 0.0}, "threshold_shift_V": 0.279, "largest_force_left_eV_per_angstrom": 0.098, "dopants": {"Lu": {"effective_coordination_number": 4.99, "oxygen_bond_angstrom": 2.204, "share_of_its_oxygens_on_Si": 0.27, "share_of_its_oxygens_on_Hf": 0.64}, "Po": {"effective_coordination_number": 3.95, "oxygen_bond_angstrom": 2.116, "share_of_its_oxygens_on_Si": 0.32, "share_of_its_oxygens_on_Hf": 0.68}}, "Si_O_Si_bridges": 42, "oxygens_on_one_Si": 12, "O_O_bonds": 0}, "structure_from_the_learned_potentials": {"cell_angstrom": [10.5, 10.5, 30.0], "elements": "O O O O O Si Si O Si Si Si Si O O O O O O Si O O O Si O Si Si O Si Si O O O O O O Si O O O O Si O O O O Si Si Si O O O Si Si Si O O O O O O O Si O O O Si O O Si Si O O Hf Hf O Hf Hf O Hf O O O O O Hf O O O O Hf O O Hf Hf Hf Hf Hf O Hf O O Hf Hf O O O O O O O O Hf O O Hf O Hf O O O O O Hf O O Hf O O O O O Hf O O O O Hf O Hf O O O Hf O O O Po O O Po O O O Po O O O O O Lu Po O O O Lu Po Po", "tags": "11100010101011010011110001001100010111001110101101010011110111000111000021212112221112111112212111112221211122222222222121111112212221112112122211111111111111111111111", "positions_angstrom": [[7.274, 0.814, 9.851], [1.058, 7.944, 9.727], [1.54, 0.677, 17.097], [3.056, 2.138, 5.477], [9.836, 2.84, 7.77], [6.588, 8.017, 8.726], [7.766, 6.304, 10.966], [6.633, 6.939, 7.522], [2.654, 8.214, 9.493], [5.746, 5.693, 7.034], [6.944, 3.946, 12.714], [9.728, 3.36, 6.215], [9.157, 9.83, 10.693], [4.175, 1.796, 13.543], [7.892, 8.933, 8.572], [2.771, 1.704, 11.272], [4.562, 0.267, 6.644], [6.863, 2.815, 7.71], [3.226, 8.45, 12.516], [0.532, 2.998, 12.064], [8.865, 0.797, 12.996], [6.67, 7.184, 10.126], [1.737, 2.535, 6.31], [1.404, 1.349, 7.387], [3.181, 6.99, 6.89], [0.323, 6.494, 10.044], [0.522, 5.616, 8.719], [4.098, 9.515, 7.511], [9.739, 10.212, 12.153], [3.132, 10.048, 12.781], [2.936, 9.624, 8.662], [5.341, 8.984, 8.4], [10.031, 4.957, 6.34], [0.704, 0.324, 11.976], [1.696, 6.51, 6.489], [1.144, 1.759, 11.32], [3.435, 8.206, 10.921], [10.288, 6.681, 17.242], [3.284, 7.019, 8.524], [5.412, 4.876, 8.396], [3.8, 0.919, 12.22], [0.587, 1.737, 9.817], [7.244, 4.794, 11.317], [1.871, 3.975, 7.079], [6.799, 2.396, 12.14], [6.883, 3.196, 6.115], [4.722, 8.337, 15.043], [1.558, 6.031, 12.864], [3.531, 8.483, 6.388], [5.665, 4.425, 13.613], [0.426, 2.668, 5.355], [8.426, 8.038, 13.356], [5.512, 3.273, 8.51], [0.095, 1.511, 8.342], [9.208, 6.488, 10.239], [7.96, 6.83, 12.458], [1.106, 5.869, 11.298], [0.414, 5.491, 13.824], [6.562, 4.777, 5.985], [5.167, 0.552, 11.414], [9.792, 8.778, 12.917], [8.426, 10.26, 9.335], [9.449, 0.382, 8.244], [4.343, 6.039, 6.31], [8.344, 2.953, 5.507], [6.258, 1.606, 10.83], [5.491, 2.754, 10.003], [4.497, 8.022, 13.456], [0.892, 5.282, 7.18], [4.426, 1.811, 6.268], [4.299, 2.592, 7.691], [5.72, 2.302, 5.42], [7.393, 1.861, 24.215], [1.96, 0.517, 19.028], [2.14, 0.718, 24.635], [0.642, 3.384, 20.29], [3.893, 1.868, 24.215], [9.524, 2.625, 15.815], [10.336, 0.731, 15.98], [2.138, 5.971, 24.643], [0.39, 3.121, 22.636], [9.14, 8.411, 24.584], [5.72, 9.631, 21.02], [2.513, 7.281, 20.315], [3.864, 5.624, 20.523], [5.645, 0.717, 24.638], [7.388, 9.424, 18.876], [5.153, 7.256, 20.22], [8.672, 10.105, 15.314], [7.171, 3.327, 20.272], [9.106, 4.101, 20.773], [0.388, 5.646, 22.828], [3.888, 7.121, 24.212], [0.627, 8.178, 20.548], [9.141, 9.779, 23.106], [9.238, 5.521, 18.715], [7.186, 8.219, 20.456], [5.608, 4.539, 20.999], [4.089, 4.983, 14.74], [5.417, 4.49, 16.724], [9.138, 5.969, 24.645], [0.39, 1.864, 24.215], [5.642, 9.782, 23.11], [7.6, 1.417, 19.944], [5.64, 5.973, 24.642], [2.166, 4.559, 21.02], [7.827, 6.11, 16.972], [2.124, 9.808, 20.993], [7.393, 0.396, 22.817], [5.64, 3.159, 24.59], [9.141, 3.156, 24.598], [2.14, 9.785, 23.106], [2.137, 8.412, 24.578], [0.39, 8.372, 22.625], [7.391, 7.118, 24.215], [0.39, 0.399, 22.82], [9.14, 4.528, 23.123], [7.4, 3.119, 22.636], [5.637, 8.414, 24.584], [9.294, 0.627, 17.625], [3.891, 8.373, 22.626], [0.241, 1.41, 20.015], [3.957, 3.211, 17.943], [3.897, 5.173, 18.646], [5.781, 9.48, 15.492], [9.14, 0.22, 19.477], [2.458, 2.499, 19.168], [7.395, 8.368, 22.628], [3.889, 5.645, 22.829], [5.509, 2.644, 19.061], [3.894, 0.399, 22.822], [5.64, 4.533, 23.12], [2.142, 3.159, 24.59], [0.252, 4.249, 18.633], [10.073, 6.664, 20.09], [5.168, 6.812, 15.563], [0.389, 7.12, 24.212], [0.358, 8.913, 15.939], [3.915, 8.854, 20.511], [9.139, 0.712, 24.636], [0.471, 9.434, 19.003], [7.392, 5.645, 22.828], [2.138, 4.532, 23.119], [3.892, 3.121, 22.633], [1.935, 7.634, 13.029], [8.172, 3.826, 13.778], [5.878, 6.293, 17.616], [7.89, 3.868, 18.398], [3.3, 8.786, 15.741], [3.08, 1.276, 15.312], [6.854, 1.631, 16.462], [7.486, 6.496, 19.483], [1.111, 1.767, 14.691], [8.949, 8.16, 16.559], [2.551, 6.035, 15.835], [4.252, 1.382, 17.166], [9.104, 9.242, 20.958], [3.809, 10.065, 18.951], [8.597, 7.321, 14.793], [5.963, 0.668, 18.289], [7.674, 3.449, 16.239], [3.317, 3.314, 15.771], [7.173, 9.075, 13.19], [2.956, 5.232, 13.184], [10.31, 3.526, 13.868], [1.877, 7.62, 16.803], [7.122, 0.32, 14.211]]}, "structure_after_r2SCAN": {"cell_angstrom": [10.5, 10.5, 30.0], "elements": "O O O O O Si Si O Si Si Si Si O O O O O O Si O O O Si O Si Si O Si Si O O O O O O Si O O O O Si O O O O Si Si Si O O O Si Si Si O O O O O O O Si O O O Si O O Si Si O O Hf Hf O Hf Hf O Hf O O O O O Hf O O O O Hf O O Hf Hf Hf Hf Hf O Hf O O Hf Hf O O O O O O O O Hf O O Hf O Hf O O O O O Hf O O Hf O O O O O Hf O O O O Hf O Hf O O O Hf O O O Po O O Po O O O Po O O O O O Lu Po O O O Lu Po Po", "tags": "11100010101011010011110001001100010111001110101101010011110111000111000021212112221112111112212111112221211122222222222121111112212221112112122211111111111111111111111", "positions_angstrom": [[7.328, 0.824, 9.876], [1.087, 7.947, 9.75], [1.724, 0.811, 17.12], [3.056, 2.138, 5.477], [9.836, 2.84, 7.77], [6.588, 8.017, 8.726], [7.807, 6.348, 10.992], [6.633, 6.939, 7.522], [2.677, 8.219, 9.495], [5.746, 5.693, 7.034], [7.015, 3.972, 12.74], [9.728, 3.36, 6.215], [9.217, 9.829, 10.676], [4.285, 1.809, 13.551], [7.892, 8.933, 8.572], [2.876, 1.683, 11.251], [4.562, 0.267, 6.644], [6.863, 2.815, 7.71], [3.29, 8.466, 12.518], [0.695, 3.017, 12.05], [8.99, 0.888, 12.924], [6.7, 7.193, 10.136], [1.737, 2.535, 6.31], [1.404, 1.349, 7.387], [3.181, 6.99, 6.89], [0.37, 6.492, 10.051], [0.522, 5.616, 8.719], [4.098, 9.515, 7.511], [9.835, 10.25, 12.106], [3.227, 10.06, 12.827], [2.936, 9.624, 8.662], [5.341, 8.984, 8.4], [10.031, 4.957, 6.34], [0.816, 0.322, 11.935], [1.696, 6.51, 6.489], [1.248, 1.76, 11.281], [3.475, 8.229, 10.921], [10.451, 6.902, 17.267], [3.284, 7.019, 8.524], [5.412, 4.876, 8.396], [3.886, 0.926, 12.24], [0.612, 1.747, 9.813], [7.322, 4.831, 11.366], [1.871, 3.975, 7.079], [6.843, 2.429, 12.148], [6.883, 3.196, 6.115], [4.851, 8.456, 15.02], [1.63, 6.054, 12.86], [3.531, 8.483, 6.388], [5.762, 4.494, 13.655], [0.426, 2.668, 5.355], [8.482, 8.136, 13.335], [5.512, 3.273, 8.51], [0.095, 1.511, 8.342], [9.263, 6.514, 10.302], [7.97, 6.913, 12.482], [1.184, 5.872, 11.298], [0.484, 5.511, 13.824], [6.562, 4.777, 5.985], [5.259, 0.549, 11.452], [9.87, 8.839, 12.916], [8.446, 10.25, 9.334], [9.449, 0.382, 8.244], [4.343, 6.039, 6.31], [8.344, 2.953, 5.507], [6.308, 1.626, 10.832], [5.52, 2.757, 10.011], [4.558, 8.006, 13.468], [0.892, 5.282, 7.18], [4.426, 1.811, 6.268], [4.299, 2.592, 7.691], [5.72, 2.302, 5.42], [7.556, 2.082, 24.246], [2.106, 0.711, 19.066], [2.303, 0.939, 24.666], [0.801, 3.59, 20.325], [4.056, 2.089, 24.246], [9.682, 2.729, 15.861], [10.504, 0.854, 16.0], [2.3, 6.192, 24.674], [0.553, 3.342, 22.667], [9.303, 8.632, 24.615], [5.893, 9.841, 21.037], [2.664, 7.502, 20.35], [4.022, 5.838, 20.556], [5.808, 0.938, 24.669], [7.543, 9.576, 18.899], [5.3, 7.482, 20.212], [8.823, 10.282, 15.289], [7.341, 3.544, 20.326], [9.274, 4.318, 20.814], [0.551, 5.868, 22.859], [4.051, 7.342, 24.244], [0.784, 8.379, 20.59], [9.304, 10.0, 23.137], [9.4, 5.738, 18.728], [7.34, 8.4, 20.491], [5.771, 4.779, 21.027], [4.204, 5.15, 14.75], [5.642, 4.628, 16.794], [9.301, 6.19, 24.676], [0.553, 2.085, 24.247], [5.805, 10.003, 23.141], [7.788, 1.64, 19.966], [5.803, 6.194, 24.673], [2.326, 4.775, 21.04], [7.999, 6.311, 17.017], [2.284, 10.04, 21.017], [7.556, 0.617, 22.848], [5.803, 3.381, 24.621], [9.304, 3.377, 24.629], [2.302, 10.006, 23.137], [2.3, 8.634, 24.61], [0.552, 8.594, 22.657], [7.554, 7.339, 24.246], [0.552, 0.62, 22.851], [9.303, 4.749, 23.154], [7.563, 3.34, 22.668], [5.8, 8.635, 24.616], [9.458, 0.671, 17.635], [4.054, 8.594, 22.657], [0.384, 1.619, 20.02], [4.128, 3.402, 17.974], [4.075, 5.38, 18.674], [5.904, 9.631, 15.37], [9.302, 0.411, 19.512], [2.614, 2.691, 19.19], [7.558, 8.589, 22.659], [4.052, 5.867, 22.86], [5.655, 2.858, 19.137], [4.057, 0.62, 22.853], [5.803, 4.755, 23.151], [2.305, 3.38, 24.621], [0.406, 4.462, 18.668], [10.165, 6.92, 20.109], [5.312, 6.976, 15.635], [0.552, 7.341, 24.243], [0.511, 9.058, 15.89], [4.076, 9.073, 20.552], [9.302, 0.934, 24.667], [0.65, 9.614, 19.039], [7.555, 5.866, 22.86], [2.3, 4.753, 23.15], [4.055, 3.342, 22.664], [1.998, 7.656, 13.041], [8.238, 3.788, 13.804], [6.067, 6.435, 17.676], [8.048, 4.073, 18.432], [3.442, 8.959, 15.732], [3.247, 1.426, 15.357], [7.028, 1.795, 16.552], [7.582, 6.646, 19.508], [1.296, 1.82, 14.679], [9.094, 8.343, 16.536], [2.674, 6.222, 15.85], [4.446, 1.591, 17.199], [9.257, 9.461, 20.989], [3.981, 10.277, 18.985], [8.638, 7.492, 14.812], [6.096, 0.864, 18.404], [7.836, 3.574, 16.303], [3.466, 3.496, 15.789], [7.28, 9.229, 13.132], [3.039, 5.281, 13.218], [10.413, 3.525, 13.842], [2.008, 7.815, 16.786], [7.291, 0.455, 14.149]]}, "run_times": ["melt and quench of 2 cells with the learned potential PET-MAD, 64 runs (167 atoms): 2,198 to 5,566 s each on 4 vCPUs (AMD EPYC, Intel Xeon).", "r²SCAN relaxation, 126 runs (167 atoms): 464 to 2,508 s each on 16 vCPUs (AMD EPYC, Intel Xeon).", "HSE06 single point, 4 runs (167 atoms): 649 to 1,400 s each on 16 vCPUs (AMD EPYC, Intel Xeon)."]}